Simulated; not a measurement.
{"formula": "C10H26IKN2O6", "space_group": "P-1", "property": "spin–orbit splittings at the band edges", "method": {"name": "r²SCAN with spin–orbit coupling", "program": "dft", "known_error": "In our tests on 11 semiconductors with no atom heavier than tellurium, r²SCAN's split-off energies were typically 5% under the measured ones (in Carrier and Wei, arXiv:cond-mat/0403409), while its gaps are usually too narrow, and its spin splittings have had only one test against measurement (Sakano et al., arXiv:1205.3005)."}, "notes": ["The bands, and so the gap, were made self-consistent with spin–orbit coupling, with no atom moved.", "The crystal has an inversion, which with time reversal keeps every level twofold, so no band's spins are split.", "Coordinates of k are in the reciprocal axes of the conventional cell.", "The remaining notes are on the crystal's structure and ground state.", "The gap in r²SCAN+rVV10 is typically 20 to 30% too narrow, by our tests.", "With spin–orbit coupling a gap in r²SCAN+rVV10 is usually too narrow, so it needn't be nearer the real one than the gap without."], "caution": "The crystal's structure or ground state is in some doubt; see the notes after the results.", "values": {"r²SCAN_gap_without_the_coupling_eV": 5.07, "r²SCAN_gap_with_the_coupling_eV": 4.81, "valence_top_at": "Γ", "conduction_bottom_at": "zone-boundary point k = (0, 0.5, 0)", "valence_spin_splitting_meV": 0, "valence_spin_splitting_coefficient_α_eV_Å": 0, "conduction_spin_splitting_meV": 0, "conduction_spin_splitting_coefficient_α_eV_Å": 0}, "structure": {"cell": {"a": 5.646, "b": 5.546, "c": 13.739, "alpha": 84.82, "beta": 82.92, "gamma": 75.9}, "sites": [["K", "1a", 0, 0, 0], ["C", "2i", 0.2778, 0.6183, 0.7755], ["C", "2i", 0.3339, 0.3225, 0.6487], ["C", "2i", 0.3391, 0.7208, 0.2436], ["C", "2i", 0.4133, 0.3746, 0.3638], ["C", "2i", 0.4142, 0.917, 0.1683], ["O", "2i", 0.2579, 0.5121, 0.042], ["O", "2i", 0.2319, 0.0926, 0.1511], ["O", "2i", 0.3697, 0.1072, 0.869], ["N", "2i", 0.4623, 0.4598, 0.7058], ["H", "2i", 0.1503, 0.7515, 0.7323], ["H", "2i", 0.1828, 0.4988, 0.8241], ["H", "2i", 0.3511, 0.4556, 0.9811], ["H", "2i", 0.1995, 0.4593, 0.6095], ["H", "2i", 0.2106, 0.8153, 0.302], ["H", "2i", 0.2446, 0.2034, 0.7002], ["H", "2i", 0.2797, 0.4903, 0.4148], ["H", "2i", 0.2473, 0.6108, 0.2057], ["H", "2i", 0.2525, 0.3542, 0.0809], ["H", "2i", 0.3732, 0.7163, 0.8171], ["H", "2i", 0.3207, 0.2758, 0.3213], ["H", "2i", 0.4703, 0.2125, 0.5968], ["H", "2i", 0.4475, 0.7558, 0.5969], ["I", "1b", 0, 0, 0.5]], "relaxed_in": "r²SCAN+rVV10", "starting_structure": "a measured one from the Crystallography Open Database"}, "ground_state": {"method": "r²SCAN+rVV10", "program": "dft", "energy_above_hull_meV_per_atom": 115, "magnetic_order": "none"}, "notes_on_the_results": {"notes": ["Without the coupling, the valence edge at Γ has three levels within 122 meV. With it, the second pair of levels there lies 87 meV lower than the first, and the third 834 meV lower. The closest fit to one threefold level has a split-off energy of 785 meV. That doesn't count as a value, since without the coupling another level lies 601 meV lower, and the coupling here may be strong enough to mingle the two.", "Without the coupling, the conduction edge isn't a threefold level that lies clear of the other bands, so it gets no split-off energy.", "The remaining notes are on the crystal's structure and ground state.", "The crystal's relaxation moved far from the starting structure.", "Its volume ends 6% smaller than in the measured structure from which it began. The calculation leaves out thermal and zero-point expansion."]}, "run_times": {"this_property": ["r²SCAN single point, 2 runs (46 atoms): 9 s (24 k-points) and 22 s (112 k-points) on 16 vCPUs (AMD EPYC).", "r²SCAN single point with band energies, 2 runs (46 atoms, 24 k-points): 12 s (bands at 14 k-points) and 15 s (bands at 77 k-points) on 16 vCPUs (AMD EPYC).", "r²SCAN+SOC single point with band energies (46 atoms, 24 k-points, with a search for the band edges over many further k-points): 26 s on 16 vCPUs (AMD EPYC).", "Together these used 22 vCPU-minutes."]}}